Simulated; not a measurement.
{"formula": "Cs4InCl5", "space_group": "I4", "property": "Bader charges", "method": {"name": "r²SCAN+rVV10, with Bader's analysis of the density", "program": "our DFT code", "known_error": "In our tests on over 100 crystals, our DFT code's and VASP's mean charges of an element differed by 0.01 e in the median, and by about 0.3 e at most, in perchlorates, where our DFT code's match a calculation with all the electrons."}, "notes": ["Sites are numbered by element in the order of the structure's list, and are given only where an element's atoms differ by 0.05 e or more.", "A Bader charge is not an oxidation state: in a salt it's usually smaller, and in an alloy it also counts how the atoms share the space.", "Our own script averages the atoms' charges, and gives any maximum of the density on a bond between two like atoms of a non-metal or metalloid to those atoms.", "The remaining notes are on the crystal's structure and ground state.", "The gap of a halide in r²SCAN+rVV10 is typically 25 to 35% too narrow, by our tests."], "caution": "The crystal's structure or ground state is in some doubt; see the notes after the results.", "values": {"mean_charges_e": {"Cs": 0.85, "In": 0.72, "Cl": -0.83}, "charges_of_unlike_sites_e": {"Cl1": -0.78, "Cl2": -0.84}, "mean_basin_volumes_Å3": {"Cs": 39.5, "In": 35.0, "Cl": 37.2}}, "structure": {"cell": {"a": 10.57, "c": 6.903}, "sites": [["Cs", "8c", 0.0941, 0.2912, 0], ["In", "2a", 0, 0, 0.5515], ["Cl", "2a", 0, 0, 0.1663], ["Cl", "8c", 0.0913, 0.2866, 0.5008]], "relaxed_in": "r²SCAN+rVV10", "starting_structure": "a calculated one from the Alexandria database"}, "ground_state": {"method": "r²SCAN+rVV10", "program": "our DFT code", "energy_above_hull_meV_per_atom": 63, "magnetic_order": "none"}, "notes_on_the_results": {"notes": ["The remaining notes are on the crystal's structure and ground state.", "The crystal's relaxation moved far from the starting structure."]}, "run_times": {"this_property": ["Our DFT code, r²SCAN+rVV10 single point with Bader charges (10 atoms, 96 k-points): 67 s on 4 vCPUs (Intel Xeon)."]}}